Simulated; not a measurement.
{"material": "amorphous SiO₂/largely crystalline HfO₂ with an oxide layer of 75% Mo and 25% Pa", "family": "dipole layers between amorphous silica and largely crystalline hafnia", "design": {"dopant": "Pa", "codopant": "Mo", "share": 75}, "added_cations_1e14_per_cm2": {"Mo": 5.44, "Pa": 1.81}, "method": "Learned potentials made this structure. NEP89 quenched the two films, and PET-MAD relaxed them, and then, with every mass set to 25 u, melted the middle of the stack at 5000 K, held it at 3200 K for 4.5 ps, cooled it to 1400 K in 9 ps and then to 100 K, and relaxed it. r²SCAN at 500 eV (PAW, Γ point, dipole correction) then relaxed it for up to 12 steps, towards 0.12 eV/Å. Atoms tagged 0 stayed where the potentials put them, and those tagged 2 moved as one body. The undoped stacks' and crystalline oxides' values were calculated beforehand in the DFT code, with the same PAW files. A threshold shift is the vacuum step of a blank, which is the same stack with a layer of HfO₂, less this stack's.", "check_against_measurements": "This method missed its check: for six elements, differences between mean shifts were 0.32 V off, where 0.25 was allowed and predicting no change gives 0.44. That supports a large change's direction, and not its size. The other quantities are unchecked. No measured shift was compared for Mo. No measured shift was compared for Pa.", "limits": "There is no silicon channel, gate metal or fixed charge, and the layer was put at the interface by hand. The potentials have no explicit long-range electrostatics. PET-MAD's energies favour large dipoles more than r²SCAN's do, so it probably exaggerates differences between layers. The slab's free faces can set its gap. The melt's height is fixed by an assumed volume for each oxide, which the added thickness mostly repeats.", "note": "This is one small glass. Its step scatters from glass to glass by 0.6 to 1.2 V, depending on the layer, so only the mean of many is a prediction. A state's shares are as the DFT code divides it among the atoms, and another division would give other shares.", "zero_of_the_shifts": "The blank only adds HfO₂ to HfO₂, which should shift nothing, yet its vacuum step lies 0.26 ± 0.05 V from that of the stack with no layer, for an unknown cause. So the zero of these shifts is unsure by about that much, and those from the blank were mostly more negative than the measured ones. This layer's mean shift is negative from the blank and positive from the stack with no layer, so the calculation doesn't show which way it moves a threshold.", "threshold_shift_of_all_cells_V": {"mean": -0.238, "standard_error": 0.08, "cells": 124, "mean_from_the_stack_with_no_layer": 0.026}, "r2SCAN": {"vacuum_step_hafnia_less_silica_eV": -1.644, "slab_gap_eV": 2.432, "highest_filled_state_shares": {"O": 0.95, "Si": 0.0, "Hf": 0.04, "Mo": 0.0, "Pa": 0.0}, "lowest_empty_state_shares": {"O": 0.34, "Si": 0.01, "Hf": 0.03, "Mo": 0.6, "Pa": 0.02}, "threshold_shift_V": -0.058, "largest_force_left_eV_per_angstrom": 0.112, "dopants": {"Mo": {"effective_coordination_number": 4.32, "oxygen_bond_angstrom": 1.812, "share_of_its_oxygens_on_Si": 0.12, "share_of_its_oxygens_on_Hf": 0.54}, "Pa": {"effective_coordination_number": 4.83, "oxygen_bond_angstrom": 2.133, "share_of_its_oxygens_on_Si": 0.27, "share_of_its_oxygens_on_Hf": 0.36}}, "Si_O_Si_bridges": 45, "oxygens_on_one_Si": 6, "O_O_bonds": 0}, "structure_from_the_learned_potentials": {"cell_angstrom": [10.5, 10.5, 30.0], "elements": "O O O O O Si Si Si Si O Si Si O O O O O O O O Si Si O O Si Si O O O O Si O O Si Si O O Si O O Si Si Si Si O Si O O O O O O Si Si O O O Si O O O O O Si O O O O O Si O O Hf O Hf Hf Hf Hf O O O O O O O O O O O Hf O O O O O O O O O O O O O O Hf Hf Hf O O O O O Hf Hf Hf O O O O O Hf Hf Hf Hf Hf Hf O Hf O Hf Hf O O O O O Hf Hf O O Hf O O O Mo O O O O O O Mo O Pa O O O O O Mo O O O O O O O Mo O O Mo O O Pa Mo", "tags": "0110100111100100111001010110001111000011111110111000011100000000001110012211112111212112212221211212122112122121212112121221222211221111212221121111111111111111111111111111111", "positions_angstrom": [[1.5, 6.109, 8.385], [0.872, 0.728, 11.478], [9.639, 9.312, 11.596], [9.453, 1.032, 5.058], [7.355, 0.084, 15.428], [4.208, 8.184, 6.063], [9.647, 2.476, 5.853], [8.164, 5.619, 11.948], [10.234, 7.843, 11.212], [3.542, 9.296, 10.317], [8.234, 4.509, 9.209], [3.072, 6.487, 8.251], [7.533, 4.379, 7.754], [0.126, 3.747, 14.0], [8.498, 3.562, 5.439], [2.8, 2.696, 7.377], [2.176, 1.694, 9.583], [1.492, 3.202, 11.74], [3.56, 7.385, 12.343], [9.347, 2.106, 7.416], [7.524, 4.675, 6.168], [1.587, 3.702, 13.276], [7.769, 8.031, 7.496], [6.5, 8.525, 19.329], [6.704, 9.218, 7.526], [10.456, 6.431, 8.581], [9.461, 6.663, 12.059], [3.265, 4.152, 5.292], [8.193, 6.123, 5.783], [9.105, 8.671, 5.256], [2.084, 1.794, 11.176], [6.347, 2.541, 11.852], [9.401, 0.467, 9.535], [7.93, 2.722, 11.496], [9.963, 10.041, 5.569], [0.976, 9.902, 5.05], [5.645, 8.907, 6.341], [2.952, 1.328, 8.241], [5.576, 0.282, 10.947], [3.626, 1.738, 11.744], [3.022, 6.545, 13.616], [2.97, 7.87, 10.911], [9.82, 0.36, 11.102], [5.205, 1.384, 12.09], [7.068, 5.967, 13.076], [2.338, 2.895, 5.82], [8.801, 1.386, 11.875], [3.449, 6.767, 9.81], [7.677, 5.559, 10.357], [3.351, 7.867, 7.416], [0.69, 3.065, 5.688], [9.98, 10.101, 7.191], [4.397, 5.188, 5.931], [4.835, 10.11, 9.679], [5.865, 9.125, 8.925], [5.722, 6.194, 17.034], [5.934, 4.643, 5.728], [2.359, 10.478, 5.665], [3.961, 5.355, 7.499], [3.424, 9.337, 5.243], [2.252, 0.192, 7.297], [2.692, 1.472, 5.07], [4.458, 0.77, 8.505], [8.807, 7.499, 6.389], [10.143, 7.243, 7.253], [4.354, 6.725, 5.316], [9.96, 7.495, 9.676], [9.742, 5.007, 8.848], [8.127, 3.041, 9.902], [9.003, 0.622, 7.973], [7.481, 0.161, 7.543], [1.368, 7.904, 11.263], [3.976, 5.048, 24.522], [5.126, 3.296, 24.946], [5.482, 6.609, 18.985], [5.654, 10.462, 19.544], [0.229, 6.768, 19.604], [8.081, 8.51, 20.731], [10.376, 3.306, 24.95], [1.592, 10.336, 21.229], [4.25, 4.911, 19.118], [1.568, 3.328, 21.317], [2.684, 3.304, 24.897], [0.137, 3.872, 16.879], [5.447, 5.048, 23.132], [9.402, 2.354, 19.132], [10.098, 6.035, 15.047], [5.446, 8.549, 23.13], [10.373, 10.305, 24.945], [9.381, 0.249, 15.864], [7.931, 10.304, 24.896], [7.973, 8.553, 22.938], [5.448, 1.551, 23.127], [4.641, 9.172, 15.244], [2.682, 10.301, 24.893], [2.582, 10.383, 18.397], [1.49, 8.415, 19.439], [2.726, 1.556, 22.938], [9.37, 10.445, 20.7], [2.724, 8.555, 22.933], [8.13, 4.805, 15.949], [5.124, 10.3, 24.943], [5.121, 6.798, 24.945], [6.843, 6.803, 21.263], [5.51, 3.311, 19.52], [1.312, 10.306, 23.42], [2.889, 1.558, 20.774], [7.975, 5.052, 22.941], [10.372, 6.802, 24.946], [4.066, 3.339, 21.085], [7.93, 6.806, 24.896], [6.888, 1.546, 19.334], [6.565, 3.3, 23.421], [8.215, 1.603, 20.82], [1.315, 3.306, 23.422], [4.128, 10.084, 20.816], [9.337, 6.812, 21.079], [7.976, 1.555, 22.939], [9.528, 3.351, 21.34], [7.934, 3.304, 24.897], [2.982, 5.049, 20.739], [3.974, 8.549, 24.519], [9.225, 8.553, 24.524], [8.075, 5.158, 20.853], [6.561, 6.8, 23.421], [9.228, 5.052, 24.525], [2.68, 6.805, 24.889], [3.98, 1.55, 24.521], [1.553, 6.706, 21.274], [0.357, 10.128, 19.365], [6.563, 10.301, 23.42], [0.196, 8.555, 23.134], [4.263, 6.264, 14.562], [6.877, 3.327, 21.228], [8.782, 2.242, 15.619], [4.341, 1.611, 19.384], [9.228, 1.555, 24.525], [2.861, 8.525, 20.889], [0.198, 1.559, 23.134], [2.725, 5.05, 22.936], [1.31, 6.804, 23.417], [5.701, 2.955, 17.401], [6.902, 10.329, 21.263], [0.196, 5.054, 23.132], [3.549, 9.643, 17.143], [4.048, 6.944, 20.533], [9.833, 8.785, 15.368], [8.536, 4.034, 12.26], [1.892, 7.402, 14.467], [10.085, 0.175, 17.61], [5.223, 10.446, 17.478], [6.286, 9.227, 14.6], [9.551, 4.97, 19.364], [6.241, 5.736, 15.106], [2.726, 10.312, 13.394], [7.122, 7.829, 15.293], [6.345, 8.972, 12.936], [1.245, 1.816, 19.484], [2.378, 2.532, 14.118], [0.153, 3.398, 19.875], [0.408, 0.773, 14.694], [2.276, 5.149, 13.255], [1.431, 4.858, 19.384], [2.104, 9.594, 15.938], [6.78, 5.079, 19.312], [5.67, 3.64, 14.7], [3.932, 8.102, 17.898], [0.446, 7.408, 15.617], [5.37, 0.995, 13.681], [3.532, 1.132, 15.981], [2.221, 0.718, 14.705], [0.668, 7.034, 17.307], [9.504, 8.424, 19.221], [5.66, 1.908, 15.739], [9.59, 3.862, 15.556]]}, "structure_after_r2SCAN": {"cell_angstrom": [10.5, 10.5, 30.0], "elements": "O O O O O Si Si Si Si O Si Si O O O O O O O O Si Si O O Si Si O O O O Si O O Si Si O O Si O O Si Si Si Si O Si O O O O O O Si Si O O O Si O O O O O Si O O O O O Si O O Hf O Hf Hf Hf Hf O O O O O O O O O O O Hf O O O O O O O O O O O O O O Hf Hf Hf O O O O O Hf Hf Hf O O O O O Hf Hf Hf Hf Hf Hf O Hf O Hf Hf O O O O O Hf Hf O O Hf O O O Mo O O O O O O Mo O Pa O O O O O Mo O O O O O O O Mo O O Mo O O Pa Mo", "tags": "0110100111100100111001010110001111000011111110111000011100000000001110012211112111212112212221211212122112122121212112121221222211221111212221121111111111111111111111111111111", "positions_angstrom": [[1.5, 6.109, 8.385], [0.895, 0.842, 11.494], [9.744, 9.352, 11.607], [9.453, 1.032, 5.058], [7.55, 0.267, 15.164], [4.208, 8.184, 6.063], [9.647, 2.476, 5.853], [8.258, 5.657, 11.912], [10.332, 7.882, 11.211], [3.572, 9.326, 10.302], [8.258, 4.532, 9.194], [3.072, 6.487, 8.251], [7.533, 4.379, 7.754], [0.279, 3.86, 13.918], [8.498, 3.562, 5.439], [2.8, 2.696, 7.377], [2.168, 1.692, 9.567], [1.614, 3.316, 11.671], [3.745, 7.436, 12.29], [9.347, 2.106, 7.416], [7.524, 4.675, 6.168], [1.747, 3.813, 13.203], [7.769, 8.031, 7.496], [6.851, 8.916, 19.103], [6.704, 9.218, 7.526], [10.474, 6.464, 8.587], [9.571, 6.669, 12.017], [3.265, 4.152, 5.292], [8.193, 6.123, 5.783], [9.105, 8.671, 5.256], [2.135, 1.864, 11.147], [6.389, 2.617, 11.75], [9.42, 0.482, 9.536], [7.986, 2.762, 11.469], [9.963, 10.041, 5.569], [0.976, 9.902, 5.05], [5.645, 8.907, 6.341], [2.952, 1.328, 8.241], [5.634, 0.328, 10.888], [3.699, 1.807, 11.666], [3.263, 6.602, 13.58], [3.049, 7.892, 10.9], [9.865, 0.405, 11.096], [5.275, 1.444, 12.006], [7.213, 6.083, 13.061], [2.338, 2.895, 5.82], [8.819, 1.41, 11.876], [3.472, 6.772, 9.8], [7.71, 5.582, 10.349], [3.351, 7.867, 7.416], [0.69, 3.065, 5.688], [9.98, 10.101, 7.191], [4.397, 5.188, 5.931], [4.862, 10.124, 9.659], [5.876, 9.114, 8.924], [6.07, 6.617, 16.939], [5.934, 4.643, 5.728], [2.359, 10.478, 5.665], [3.961, 5.355, 7.499], [3.424, 9.337, 5.243], [2.252, 0.192, 7.297], [2.692, 1.472, 5.07], [4.458, 0.77, 8.505], [8.807, 7.499, 6.389], [10.143, 7.243, 7.253], [4.354, 6.725, 5.316], [10.054, 7.567, 9.671], [9.753, 5.047, 8.846], [8.206, 3.066, 9.884], [9.003, 0.622, 7.973], [7.481, 0.161, 7.543], [1.462, 7.913, 11.314], [4.274, 5.404, 24.273], [5.424, 3.652, 24.698], [5.851, 6.989, 18.925], [5.957, 10.813, 19.328], [0.53, 7.102, 19.391], [8.404, 8.88, 20.494], [10.674, 3.662, 24.702], [1.883, 10.686, 20.985], [4.582, 5.31, 18.93], [1.837, 3.669, 21.07], [2.982, 3.66, 24.649], [0.436, 4.001, 16.789], [5.745, 5.404, 22.884], [9.692, 2.675, 18.919], [10.421, 6.164, 14.962], [5.744, 8.905, 22.882], [10.671, 10.661, 24.697], [9.555, 0.404, 15.674], [8.229, 10.66, 24.648], [8.271, 8.909, 22.69], [5.745, 1.907, 22.879], [4.826, 9.247, 15.143], [2.98, 10.657, 24.645], [2.894, 10.736, 18.207], [1.785, 8.766, 19.191], [3.024, 1.912, 22.69], [9.658, 10.785, 20.477], [3.022, 8.911, 22.685], [8.429, 5.04, 15.921], [5.421, 10.656, 24.694], [5.419, 7.154, 24.697], [7.111, 7.141, 20.962], [5.8, 3.669, 19.274], [1.61, 10.662, 23.172], [3.186, 1.895, 20.521], [8.273, 5.408, 22.692], [10.67, 7.158, 24.698], [4.342, 3.682, 20.831], [8.228, 7.162, 24.648], [7.186, 1.89, 19.079], [6.863, 3.656, 23.172], [8.515, 1.965, 20.573], [1.613, 3.662, 23.174], [4.423, 10.438, 20.593], [9.615, 7.158, 20.854], [8.274, 1.911, 22.691], [9.818, 3.706, 21.099], [8.231, 3.66, 24.649], [3.282, 5.407, 20.508], [4.272, 8.905, 24.27], [9.522, 8.909, 24.276], [8.406, 5.475, 20.603], [6.859, 7.156, 23.173], [9.526, 5.408, 24.276], [2.978, 7.161, 24.641], [4.277, 1.906, 24.273], [1.854, 7.072, 21.036], [0.641, 10.469, 19.141], [6.861, 10.657, 23.172], [0.494, 8.911, 22.886], [4.508, 6.239, 14.499], [7.166, 3.661, 20.987], [8.978, 2.424, 15.596], [4.644, 1.952, 19.154], [9.526, 1.911, 24.277], [3.162, 8.878, 20.637], [0.496, 1.915, 22.886], [3.023, 5.406, 22.688], [1.608, 7.16, 23.169], [5.904, 3.335, 17.168], [7.194, 10.701, 21.028], [0.494, 5.41, 22.884], [3.839, 9.941, 16.978], [4.364, 7.289, 20.413], [10.095, 8.949, 15.216], [8.595, 4.069, 12.245], [2.224, 7.54, 14.458], [10.327, 0.448, 17.387], [5.538, 10.783, 17.256], [6.418, 9.406, 14.368], [9.868, 5.315, 19.13], [6.503, 5.899, 15.096], [2.861, 10.42, 13.264], [7.325, 8.038, 15.03], [6.382, 9.041, 12.726], [1.573, 2.176, 19.218], [2.563, 2.667, 14.033], [0.47, 3.73, 19.622], [0.591, 0.929, 14.537], [2.439, 5.256, 13.212], [1.756, 5.203, 19.152], [2.317, 9.795, 15.846], [7.115, 5.386, 19.075], [6.145, 3.735, 14.552], [4.294, 8.499, 17.895], [0.714, 7.58, 15.503], [5.506, 1.035, 13.584], [3.79, 1.28, 15.794], [2.402, 0.836, 14.582], [0.945, 7.265, 17.199], [9.808, 8.77, 19.001], [5.927, 2.088, 15.622], [9.829, 4.021, 15.512]]}, "run_times": ["melt and quench of 2 cells with the learned potential PET-MAD, 64 runs (175 atoms): 2,319 to 5,600 s each on 4 vCPUs (AMD EPYC, Intel Xeon).", "r²SCAN relaxation, 127 runs (175 atoms): 278 to 2,631 s each on 16 vCPUs (AMD EPYC, Intel Xeon).", "HSE06 single point, 4 runs (175 atoms): 526 to 1,227 s each on 16 vCPUs (AMD EPYC, Intel Xeon)."]}